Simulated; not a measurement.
{"formula": "RbPb2Cl5", "space_group": "P2_1/c", "property": "the band gap in LAK, TASK, mTASK or HLE17, semilocal stand-ins for a hybrid", "method": {"name": "a meta-GGA made for gaps, starting from the crystal as relaxed in r²SCAN+rVV10", "program": "VASP 6.6.1", "settings": {"functional": "mTASK"}, "run_in": "mTASK", "in_general": "Each meta-GGA is self-consistent on the ground state's structure and magnetic order, without spin–orbit coupling. Against measured gaps, our mean signed errors for s–p semiconductors and for insulators over 4.5 eV were: TASK +0.1 and −0.5 eV, mTASK +0.4 and +0.5, LAK −0.2 and −2.4, HLE17 −0.3 and −1.7, and r²SCAN −0.6 and −2.5. All were low for oxides with empty d shells, and TASK averaged −0.7 in oxides and fluorides. VASP gives the levels, and our own scripts find the band edges. Any check in GPAW calls Libxc through a wrapper of our own for LAK and HLE17, and makes some of its PAW files afresh.", "caveats": ["With Tl, Pb or Bi, mTASK's gaps lay 1.0 eV over the measured ones on average in our six tests, partly for want of spin–orbit coupling."]}, "notes": ["With Tl, Pb or Bi, mTASK's gaps lay 1.0 eV over the measured ones on average in our six tests, partly for want of spin–orbit coupling."], "values": {"band_gap_in_mTASK_in_eV": 5.74, "excess_of_the_least_direct_gap_over_the_band_gap_in_mTASK_in_eV": 0.11}, "structure": {"cell": {"a": 8.969, "b": 7.933, "c": 12.452, "beta": 90.12}, "sites": [["Rb", "4e", 0.0097, 0.0602, 0.3322], ["Pb", "4e", 0.2485, 0.566, 0.4935], ["Pb", "4e", 0.4941, -0.0138, 0.6748], ["Cl", "4e", 0.0414, 0.1808, 0.0753], ["Cl", "4e", 0.2768, 0.152, 0.8102], ["Cl", "4e", 0.2712, 0.6859, 0.7212], ["Cl", "4e", 0.2825, 0.5418, 0.9985], ["Cl", "4e", 0.4569, 0.1676, 0.0966]], "relaxed_in": "r²SCAN+rVV10", "starting_structure": "a guess, made by putting other elements into another crystal's structure, and relaxing or resizing it with learned potentials"}, "notes_on_the_results": {"notes": ["Band gap in mTASK, by VASP, on the structure that r²SCAN+rVV10 gave: 5.74 eV, indirect, from Γ to a point near k = (0.11, 0.38, 0.37). The least direct gap is 5.86 eV, at a point near k = (0.07, 0.23, 0.12). Here k is in the reciprocal axes of the conventional cell.", "Band gap in r²SCAN+rVV10 itself, by our DFT code in the ground state: 4.02 eV, indirect, from Γ to a point near k = (0.05, 0.42, 0.36)."]}, "run_times": {"this_calculation": ["VASP, mTASK ground state and band-edge search (32 atoms, 12 k-points): 67 min on 16 vCPUs (Intel Xeon)."]}}